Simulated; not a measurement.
{"formula": "NiRhF6", "space_group": "R-3", "property": "magnetic ordering temperature, exchange couplings and magnons", "method": {"name": "r²SCAN+U (U = 2.4 eV on Ni) fit to collinear orders' energies, with a classical Monte Carlo", "program": "The DFT code and UppASD 6.0.2", "known_error": "On oxides and fluorides with a U it was mostly too low, and came within a quarter of the measured ordering temperature for 7 of 9 in our first test but only 1 of 11 in a second, where it gave 0.1 to 2 times the measured one, and it was far too high for a ferromagnetic iodide."}, "notes": ["The couplings are from the energies of collinear orders, with the relaxed crystal held. 18 runs were made, in cells of up to 32 atoms. The k-meshes have 48 to 216 points.", "The Curie–Weiss temperature is much rougher than an ordering temperature, and can have the wrong sign where couplings compete.", "A coupling's neighbours are the number of such pairs that an atom of its first site has, on average.", "With a U the couplings and magnons may still be too strong. Classical spins order too low, which can hide that in the temperature.", "The remaining notes are on the crystal's structure and ground state.", "r²SCAN+U can choose the wrong magnetic order, or give one to a crystal that really has none."], "caution": "Some of these results are doubtful; see the notes after them.", "values": {"curie_temperature_K": 55, "mean_field_temperature_K": 72, "curie_weiss_temperature_K": 63, "model_keeps_the_order": true, "magnon_bandwidth_meV": 50, "spin_wave_stiffness_meV_Å2": 67, "exchange_stiffness_pJ_per_m": 0.85, "mean_spins_with_what_they_induce_μB": {"Ni": 2.0, "Rh": 1.0}, "chief_couplings": [{"pair": "Ni–Rh", "distance_Å": 3.63, "neighbours": 6, "J_meV": 2.76}, {"pair": "Ni–Rh", "distance_Å": 6.77, "neighbours": 2, "J_meV": 0.05}, {"pair": "Ni–Ni", "distance_Å": 4.93, "neighbours": 6, "J_meV": 0.05}, {"pair": "Ni–Ni", "distance_Å": 5.34, "neighbours": 6, "J_meV": 0.12}, {"pair": "Ni–Ni", "distance_Å": 7.27, "neighbours": 6, "J_meV": 0.46}, {"pair": "Rh–Rh", "distance_Å": 5.34, "neighbours": 6, "J_meV": 0.06}, {"pair": "Rh–Rh", "distance_Å": 7.27, "neighbours": 6, "J_meV": -0.05}]}, "structure": {"cell": {"a": 4.933, "c": 13.535}, "sites": [["Ni", "3a", 0, 0, 0], ["Rh", "3b", 0, 0, 0.5], ["F", "18f", 0.01, 0.3584, 0.2495]], "relaxed_in": "r²SCAN+U (U = 2.4 eV on Ni)", "starting_structure": "a calculated one from the Open Quantum Materials Database"}, "ground_state": {"method": "r²SCAN+U", "program": "dft", "energy_above_hull_meV_per_atom": 0, "magnetic_order": "ferromagnetic"}, "notes_on_the_results": {"notes": ["Those differ slightly, which adds to the error of any difference between the runs, and can by itself fail a check.", "They are fitted to E = −Σ J e·e over pairs of unit vectors, so a positive J favours parallel spins. There are 9 couplings, out to 7.3 Å, which take in those of longer bonds. Of the couplings, 2 are too small to tell from none, and taken as none. The fit misses the energies by 0.04 meV per spin, where those energies span 17 meV per spin.", "All of one atom's couplings add up to: Ni +20.5, Rh +16.7 meV.", "In the model this order is stable against every small turn, so no spiral, canting or other order lies lower.", "The magnons are from linear spin-wave theory without anisotropy. Their stiffness is the geometric mean of three principal values that run from 61 to 83 meV Å².", "With the same couplings, quantum spins that all had one S would have mean-field and Curie–Weiss temperatures (S + 1)/S times as large as these classical ones. But the model's moments differ in size, and if the real spins do too, no such factor holds.", "The remaining notes are on the crystal's structure and ground state.", "The crystal's relaxation began in space group P-1 with 8 atoms in the primitive cell, and ended within 0.03 Å of the higher symmetry of space group R-3.", "The crystal has moments on Rh, which has no U, and in our tests on such compounds the gap in r²SCAN+U was typically a third of HSE06's.", "The ground state leaves out spin–orbit coupling, which is strong on Rh, and can change or remove the moments, and with them the order and any gap."]}, "run_times": {"this_property": ["r²SCAN+U single point, 5 runs (spin-polarised): from 12 s (8 atoms, 6×6×6 k-mesh) to 23 s (16 atoms, 108 k-points) on 4 vCPUs (AMD EPYC), summing to 96 s.", "r²SCAN+U single point, 12 runs (spin-polarised): from 11 s to 54 s (both of those: 16 atoms, 96 k-points) on 16 vCPUs (AMD EPYC), summing to 4.5 min.", "r²SCAN+U single point (16 atoms, 108 k-points, spin-polarised): 51 s on 4 vCPUs (AMD EPYC).", "UppASD, classical Heisenberg Monte Carlo temperature scan with the model's ground state and spin waves (2 spins and 23 couplings per cell, supercells of some thousands of spins): 27 s on 16 vCPUs (AMD EPYC).", "Together these used 89 vCPU-minutes."]}}